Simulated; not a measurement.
{"formula": "Ru2ZnSi2", "space_group": "P4/mbm", "property": "electric field gradients and quadrupole couplings", "method": {"name": "r²SCAN", "program": "dft", "known_error": "In our tests on 74 crystals, 83 quadrupole couplings of various elements lay typically 10% from the measured ones, and within 25% four times in five, though small ones can be far off."}, "notes": ["The gradients are for atoms at rest. Vzz is the tensor's principal value of largest size. A coupling is the size of eQVzz/h, for the isotope's tabulated quadrupole moment Q (Stone, IAEA, INDC(NDS)-0833, 2021)."], "caution": "Some of these results are doubtful; see the notes after them.", "values": {"sites": {"Ru": {"Vzz_1e21_V_per_m2": 3.4, "asymmetry": 0.95, "isotope": "101Ru", "quadrupole_coupling_size_MHz": 37.8, "highest_NQR_line_MHz": 10.1}, "Zn": {"Vzz_1e21_V_per_m2": 11.4, "asymmetry": 0.0, "Vzz_axis": "along c (towards a neighbouring Zn)", "isotope": "67Zn", "quadrupole_coupling_size_MHz": 33.7, "highest_NQR_line_MHz": 10.1}, "Si": {"Vzz_1e21_V_per_m2": -3.19, "asymmetry": 0.12}}}, "structure": {"cell": {"a": 6.855, "c": 2.882}, "sites": [["Ru", "4g", 0.1514, 0.6514, 0], ["Zn", "2a", 0, 0, 0], ["Si", "4h", 0.3566, 0.8566, 0.5]], "relaxed_in": "r²SCAN", "starting_structure": "a calculated one from the Alexandria database"}, "ground_state": {"method": "r²SCAN", "program": "dft", "energy_above_hull_meV_per_atom": 109, "magnetic_order": "none"}, "notes_on_the_results": {"notes": ["At Ru and Si, a coarser mesh of k-points may change the gradient by up to a quarter, or by 0.04 × 10²¹ V/m² where it is small.", "Where the asymmetry is near 1, Vzz's sign and axis say little."]}, "run_times": {"this_property": ["r²SCAN single point with electric field gradients (10 atoms, 2,916 k-points): 23 s on 16 vCPUs (Intel Xeon).", "r²SCAN single point with electric field gradients (10 atoms, 1,372 k-points): 36 s on 4 vCPUs (Intel Xeon).", "Together these used 8.5 vCPU-minutes."]}}